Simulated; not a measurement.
{"formula": "Ti2CuAl", "space_group": "P4/mmm", "property": "electric field gradients and quadrupole couplings", "method": {"name": "r²SCAN", "program": "dft", "known_error": "In our tests on 74 crystals, none a known magnet or with a U, 83 quadrupole couplings lay typically 10% from the measured ones, but small ones can be far off, and in four salts with nearly degenerate d orbitals Fe's Mössbauer splittings were mostly 1.6 to 3 times too large."}, "notes": ["The gradients are for atoms at rest. Vzz is the tensor's principal value of largest size. A coupling is the size of eQVzz/h, for the isotope's tabulated quadrupole moment Q (Stone, IAEA, INDC(NDS)-0833, 2021).", "The gradients are those of the magnetic state, whose order, uneven filling of the orbitals or slight distortion can give a site a gradient or an asymmetry that the structure's symmetry forbids. Where it makes a site's atoms differ, the largest is given. An NQR line leaves out the hyperfine field of that order, which would split it.", "The remaining notes are on the crystal's structure and ground state.", "r²SCAN can give a metal moments that are too large, or that the real one lacks, and can choose the wrong order."], "caution": "Some of these results are doubtful; see the notes after them.", "structure": {"cell": {"a": 3.88, "c": 4.025}, "sites": [["Ti", "2e", 0, 0.5, 0.5], ["Cu", "1a", 0, 0, 0], ["Al", "1c", 0.5, 0.5, 0]], "relaxed_in": "r²SCAN", "starting_structure": "a calculated one from the Alexandria database"}, "values": {"sites": {"Ti": {"Vzz_1e21_V_per_m2": -1.14, "asymmetry": 0.76, "isotope": "49Ti", "quadrupole_coupling_size_MHz": 6.79, "highest_NQR_line_MHz": 1.36}, "Cu": {"Vzz_1e21_V_per_m2": -4.06, "asymmetry": 0.0, "Vzz_axis": "along c", "isotope": "63Cu", "quadrupole_coupling_size_MHz": 21.6, "highest_NQR_line_MHz": 10.8}, "Al": {"Vzz_1e21_V_per_m2": -2.16, "asymmetry": 0.0, "isotope": "27Al", "quadrupole_coupling_size_MHz": 7.66, "highest_NQR_line_MHz": 2.3}}}, "ground_state": {"method": "r²SCAN", "program": "dft", "energy_above_hull_meV_per_atom": 38, "magnetic_order": "ferromagnetic", "kind_of_order_is_decided_in_this_method": false}, "notes_on_the_results": {"notes": ["By Löwdin's projections, Cu's d orbitals hold 9.64 electrons, and dxy + dx²−y² − (dxz + dyz)/2 − dz² is +0.02, with z along the axis of Vzz. These counts move charge from anions to cations, so they compare only between sites with like neighbours, and to about 0.03 electron. A positive imbalance makes Vzz more positive, but uneven p orbitals, which aren't counted, often outweigh it.", "At Ti and Al, a coarser mesh of k-points may change the gradient by up to a quarter, or by 0.04 × 10²¹ V/m² where it is small.", "The remaining notes are on the crystal's structure and ground state.", "The magnetic order is undecided, since the lowest states are too close to rank with confidence."]}, "run_times": {"this_property": ["r²SCAN single point with electric field gradients, 2 runs (4 atoms, spin-polarised): 18 s (6,300 k-points) and 45 s (16,758 k-points) on 16 vCPUs (AMD EPYC).", "r²SCAN single point (4 atoms, 3,456 k-points, spin-polarised): 99 s on 4 vCPUs (Intel Xeon).", "Together these used 23 vCPU-minutes."]}}